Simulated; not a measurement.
{"formula": "Ag4TiS4", "space_group": "I-42m", "property": "phonon spectrum", "method": {"name": "harmonic phonons by finite displacements in r²SCAN", "program": "Our DFT code for the forces and phonopy 4.13 for the interpolation, with our own scripts for the force constants and sums", "known_error": "In our tests of r²SCAN, 11 of 136 crystals with a measured structure had an imaginary mode, and in 7 crystals whose lowest mode was at 20i to 73i cm⁻¹, VASP's lay within 9 cm⁻¹ of it."}, "notes": ["The force constants are from frozen waves at 4 distinct wavevectors, on a superlattice that is at least 12 Å across.", "The LO–TO splitting is from Born charges and ε∞ found by perturbation theory in our DFT code with r²SCAN.", "The optical frequencies at Γ are without the shift of the longitudinal modes.", "The zone's boundary is listed only where a wave doubles the cell.", "The dispersion's lines are in the reciprocal axes of the conventional cell, and run from Γ up to the wave that doubles the primitive cell. A point with * is interpolated, which is least sure for the lowest branches, and can make a real mode imaginary. At ζ = 0 the longitudinal modes have their shift for that direction.", "A negative frequency is an imaginary one.", "Wavevectors q are in the reciprocal axes of the conventional cell.", "The remaining notes are on the crystal's structure and ground state.", "r²SCAN puts Cu's and Ag's filled d levels too high, so such a compound's gap is typically 0.6 to 1.1 eV too narrow, and can close."], "caution": "Some of these results are doubtful; see the notes after them.", "structure": {"cell": {"a": 6.045, "c": 10.713}, "sites": [["Ag", "4c", 0, 0.5, 0], ["Ag", "4e", 0, 0, 0.2984], ["Ti", "2a", 0, 0, 0], ["S", "8i", 0.2179, 0.2179, 0.1268]], "relaxed_in": "r²SCAN", "starting_structure": "a calculated one, made by putting other elements into a structure from the Materials Project or the Crystallography Open Database and relaxing it with the learned potential PET-OMat"}, "values": {"has_imaginary_modes": true, "most_imaginary_frequency_cm-1": -30, "most_imaginary_at": "q = (1/2, 1/2, 0)", "highest_frequency_cm-1": 417, "optical_frequencies_at_gamma_cm-1": [-21, -21, 34, 41, 75, 79, 79, 91, 91, 115, 166, 166, 202, 202, 214, 245, 246, 252, 252, 252, 376, 389, 394, 394], "highest_longitudinal_frequency_at_gamma_cm-1": 417, "frequencies_at_zone_boundary_cm-1": {"q = (1/2, 1/2, 0)": [-30, 7, 22, 34, 45, 49, 55, 73, 82, 82, 85, 112, 142, 174, 185, 188, 191, 198, 238, 246, 250, 253, 264, 373, 401, 403, 407], "q = (1/2, 0, 1/2)": [10, 16, 23, 29, 45, 53, 59, 62, 83, 90, 91, 102, 144, 167, 170, 188, 197, 209, 239, 244, 251, 255, 257, 375, 395, 399, 410], "q = (0, 0, 1)": [16, 16, 25, 26, 26, 28, 70, 74, 78, 78, 94, 94, 149, 178, 178, 195, 195, 204, 238, 242, 251, 251, 257, 370, 397, 397, 410]}, "dispersion_cm-1": {"(ζ, 0, 0)": {"ζ = 0": [-21, -20, 0, 0, 0, 33, 41, 75, 79, 79, 91, 92, 115, 166, 169, 202, 202, 214, 245, 246, 252, 252, 254, 376, 389, 394, 417], "ζ = 1/2*": [-9, 20, 22, 31, 48, 50, 59, 61, 83, 91, 91, 102, 148, 165, 168, 187, 203, 203, 238, 247, 252, 254, 256, 375, 394, 401, 409], "ζ = 1": [16, 16, 25, 26, 26, 28, 70, 74, 78, 78, 94, 94, 149, 178, 178, 195, 195, 204, 238, 242, 251, 251, 257, 370, 397, 397, 410]}, "(ζ, ζ, 0)": {"ζ = 0": [-21, -20, 0, 0, 0, 33, 41, 75, 79, 79, 91, 92, 115, 166, 169, 202, 202, 214, 245, 246, 252, 252, 254, 376, 389, 394, 417], "ζ = 1/4*": [-22, 9, 25, 26, 37, 44, 59, 69, 80, 84, 90, 100, 137, 166, 168, 192, 199, 206, 241, 249, 249, 253, 259, 376, 393, 401, 411], "ζ = 1/2": [-30, 7, 22, 34, 45, 49, 55, 73, 82, 82, 85, 112, 142, 174, 185, 188, 191, 198, 238, 246, 250, 253, 264, 373, 401, 403, 407]}, "(0, 0, ζ)": {"ζ = 0": [-21, -21, 0, 0, 0, 33, 41, 77, 79, 79, 91, 91, 123, 166, 166, 202, 202, 214, 245, 249, 252, 252, 252, 376, 394, 394, 411], "ζ = 1/2*": [-12, -12, 21, 21, 25, 31, 55, 77, 78, 78, 93, 93, 135, 171, 171, 199, 199, 208, 241, 246, 252, 252, 255, 373, 395, 395, 411], "ζ = 1": [16, 16, 25, 26, 26, 28, 70, 74, 78, 78, 94, 94, 149, 178, 178, 195, 195, 204, 238, 242, 251, 251, 257, 370, 397, 397, 410]}}, "density_of_states": {"bin_width_cm-1": 25, "percent_of_modes": [8, 10, 8, 13, 2, 3, 6, 9, 4, 9, 10, 0, 0, 0, 3, 6, 6], "percent_imaginary": 3.3}, "mean_frequency_cm-1": null, "zero_point_energy_meV_per_atom": null, "vibrational_entropy_J_per_K_mol_atoms": null, "isochoric_heat_capacity_J_per_K_mol_atoms": null}, "ground_state": {"method": "r²SCAN", "program": "our DFT code", "energy_above_hull_meV_per_atom": 7, "magnetic_order": "none"}, "notes_on_the_results": {"notes": ["There are imaginary modes at 2 of the 4 wavevectors that were calculated. The lowest calculated mode is 30i cm⁻¹ at q = (1/2, 1/2, 0). It has 85% of its kinetic energy on Ag and 15% on S, and moves the atoms mostly perpendicular to c. Ag moves furthest. So the crystal would distort at 0 K, unless zero-point motion prevents it. Heat can make such a structure stable, which harmonic phonons can't show.", "The sums over the modes don't count as values, since they need every mode to be real. With every imaginary mode, which is 3.3% of all, taken as a real one of the same size, the sums over the zone give a mean frequency of 169 cm⁻¹, a zero-point energy of 31.4 meV per atom, and at 298 K an entropy of 40.8 and a heat capacity of 23.1 J/(K·mol of atoms). The lowest gap in the spectrum runs from 152 to 164 cm⁻¹."]}, "run_times": {"this_property": ["Our DFT code, r²SCAN single point, 11 runs (9 atoms, 128 k-points): 12 to 25 s each on 4 vCPUs (AMD EPYC), summing to 4.1 min.", "Our DFT code, r²SCAN single point, 29 runs (18 atoms, 64 k-points): 14 to 24 s each on 16 vCPUs, summing to 8.3 min.", "Our DFT code, r²SCAN DFPT permittivity and Born charges with their ground state (9 atoms, 75 k-points, further k-points of its own for the field's response): 16 s on 16 vCPUs (AMD EPYC).", "phonopy, phonon spectrum and thermal properties from given force constants (9 atoms): 2 s on 4 vCPUs (AMD EPYC).", "phonopy, phonon density of states from given force constants (9 atoms): 1 s on 4 vCPUs (AMD EPYC).", "phonopy, phonon dispersion from given force constants (9 atoms): 2 s on 4 vCPUs (AMD EPYC).", "Together these used 2.6 vCPU-hours."]}}